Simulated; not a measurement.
{"series": "Slip in L1₂ Ni3Al", "what_changes": "the fault or slip", "about": "These values are gathered from the members' own records, and the series may have further members that aren't given here. A pair of members is compared in the methods that have both. The methods disagree on it if two put it in opposite orders, each by more than any stated margin, and it's otherwise too close to tell if one is within that margin. Signs are counted likewise. A percentage is null where the mean size is within the margin. Agreement between methods doesn't show that they're right.", "quantities": [{"quantity": "the highest energy on the straight path, in mJ/m²", "methods_and_checks": ["The energy of slip hasn't been checked against measurements."], "members": [{"member": "slip by 1/2[1 -1 0] on (1 1 1)"}, {"member": "slip by 1/2[1 1 0] on (0 0 1)"}, {"member": "slip by 1/6[1 1 -2] on (1 1 1)"}]}]}